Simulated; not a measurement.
{"formula": "LiAl3", "space_group": "Pm-3m", "property": "relaxed structure and ground state", "method": {"name": "r²SCAN+rVV10", "program": "dft", "in_general": "The crystal is relaxed with density functional theory in a plane-wave PAW code, using r²SCAN+rVV10, with spin. That is r²SCAN, a meta-GGA functional, with the nonlocal rVV10 term for dispersion forces. DFT starts from a learned potential's guess (PET-MAD or PET-OMat) where that lies near the starting structure, and from the starting structure too where the guess goes far. A few collinear magnetic orders are tried wherever a moment survives, and the relaxation keeps the starting symmetry unless such an order lowers it. All this is at 0 K, for perfectly ordered crystals, without zero-point energy, spin–orbit coupling or a Hubbard U."}, "structure": {"cell": {"a": 3.996}, "sites": [["Li", "1a", 0, 0, 0], ["Al", "3c", 0, 0.5, 0.5]], "relaxed_in": "r²SCAN+rVV10", "starting_structure": "a calculated one from the Materials Project", "before_relaxation": {"space_group": "Pm-3m", "cell": {"a": 3.996}, "sites": [["Li", "1a", 0, 0, 0], ["Al", "3c", 0, 0.5, 0.5]]}}, "values": {"volume_Å3_per_atom": 15.95, "density_g_per_cm3": 2.29, "formation_energy_eV_per_atom": -0.08, "cohesive_energy_eV_per_atom": 3.29, "band_gap_eV": 0.0, "magnetic_order": "none"}, "notes_on_the_results": {"notes": ["Relaxed LiAl₃: space group Pm-3m, 4 atoms in the primitive cell, 15.95 Å³ per atom, 2.29 g/cm³", "Neighbours: Li has 12 Al at 2.83 Å [cuboctahedron]. Al has 4 Li at 2.83 Å and 8 Al at 2.83 Å [cuboctahedron]. The shortest Li–Li distance is 4.00 Å.", "Formation energy: −0.080 eV per atom, from bcc Li (space group Im-3m) and fcc Al (space group Fm-3m).", "Magnetism: no moments survive from a start with parallel spins.", "Band gap (r²SCAN+rVV10): none, so it is a metal. The density of states at the Fermi level, averaged over about 0.1 eV, is 0.30 per eV per atom."]}, "run_times": {"this_calculation": ["r²SCAN+rVV10 single point, 3 runs (4 atoms): from 3 s (500 k-points, spin-polarised, light settings) to 4 s (128 k-points, spin-polarised) on 4 vCPUs (AMD EPYC), summing to 10 s.", "r²SCAN+rVV10 relaxation (4 atoms, 686 k-points, 4 steps): 6 s on 4 vCPUs (AMD EPYC).", "r²SCAN+rVV10 relaxation (4 atoms, 3,456 k-points, 5 steps): 5 s on 16 vCPUs (Intel Xeon).", "r²SCAN+rVV10 single point with band energies (4 atoms, 686 k-points, bands at 140 k-points): 4 s on 4 vCPUs (AMD EPYC).", "Together these used 2.7 vCPU-minutes."]}}